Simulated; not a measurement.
{"formula": "K2NaLiSe2", "space_group": "Ibam", "property": "spin–orbit splittings at the band edges", "method": {"name": "r²SCAN with spin–orbit coupling", "program": "dft", "known_error": "In our tests on 11 semiconductors with no atom heavier than tellurium, r²SCAN's split-off energies were typically 5% under the measured ones (in Carrier and Wei, arXiv:cond-mat/0403409), while its gaps are usually too narrow, and its spin splittings have had only one test against measurement (Sakano et al., arXiv:1205.3005)."}, "notes": ["The bands, and so the gap, were made self-consistent with spin–orbit coupling, with no atom moved.", "The crystal has an inversion, which with time reversal keeps every level twofold, so no band's spins are split.", "Coordinates of k are in the reciprocal axes of the conventional cell.", "The remaining notes are on the crystal's structure and ground state.", "The gap in r²SCAN+rVV10 is typically 20 to 30% too narrow, by our tests."], "structure": {"cell": {"a": 6.558, "b": 14.719, "c": 6.501}, "sites": [["K", "8j", 0.2491, 0.3274, 0], ["Na", "4a", 0, 0, 0.25], ["Li", "4b", 0.5, 0, 0.25], ["Se", "8j", 0.2296, 0.6032, 0]], "relaxed_in": "r²SCAN+rVV10", "starting_structure": "a calculated one from the Alexandria database"}, "values": {"r²SCAN_gap_without_the_coupling_eV": 3.0, "r²SCAN_gap_with_the_coupling_eV": 2.89, "valence_top_at": "zone-boundary point k = (0, 1, 0)", "conduction_bottom_at": "Γ", "valence_spin_splitting_meV": 0, "valence_spin_splitting_coefficient_α_eV_Å": 0, "conduction_spin_splitting_meV": 0, "conduction_spin_splitting_coefficient_α_eV_Å": 0}, "ground_state": {"method": "r²SCAN+rVV10", "program": "dft", "energy_above_hull_meV_per_atom": 17, "magnetic_order": "none"}, "notes_on_the_results": {"notes": ["Without the coupling, neither edge is a threefold level that lies clear of the other bands, so no split-off energy is given."]}, "run_times": {"this_property": ["r²SCAN single point, 2 runs (12 atoms): 9 s (32 k-points) and 13 s (128 k-points) on 4 vCPUs (AMD EPYC).", "r²SCAN single point with band energies (12 atoms, 32 k-points, bands at 60 k-points): 12 s on 16 vCPUs (Intel Xeon).", "r²SCAN single point with band energies (12 atoms, 32 k-points, bands at 8 k-points): 10 s on 4 vCPUs (AMD EPYC).", "r²SCAN+SOC single point with band energies (12 atoms, 32 k-points, with a search for the band edges over many further k-points): 12 s on 16 vCPUs (Intel Xeon).", "Together these used 8.5 vCPU-minutes."]}}